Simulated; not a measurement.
{"material": "amorphous SiO₂/largely crystalline HfO₂ with an oxide layer of 75% Po and 25% Ga", "family": "dipole layers between amorphous silica and largely crystalline hafnia", "design": {"dopant": "Po", "codopant": "Ga", "share": 25}, "added_cations_1e14_per_cm2": {"Ga": 1.81, "Po": 5.44}, "method": "Learned potentials made this structure. NEP89 quenched the two films, and PET-MAD relaxed them, and then, with every mass set to 25 u, melted the middle of the stack at 5000 K, held it at 3200 K for 4.5 ps, cooled it to 1400 K in 9 ps and then to 100 K, and relaxed it. r²SCAN at 500 eV (PAW, Γ point, dipole correction) then relaxed it for up to 12 steps, towards 0.12 eV/Å. Atoms tagged 0 stayed where the potentials put them, and those tagged 2 moved as one body. The undoped stacks' and crystalline oxides' values were calculated beforehand in the DFT code, with the same PAW files. A threshold shift is the vacuum step of a blank, which is the same stack with a layer of HfO₂, less this stack's.", "check_against_measurements": "This method missed its check: for six elements, differences between mean shifts were 0.32 V off, where 0.25 was allowed and predicting no change gives 0.44. That supports a large change's direction, and not its size. The other quantities are unchecked. No measured shift was compared for Ga. No measured shift was compared for Po.", "limits": "There is no silicon channel, gate metal or fixed charge, and the layer was put at the interface by hand. The potentials have no explicit long-range electrostatics. PET-MAD's energies favour large dipoles more than r²SCAN's do, so it probably exaggerates differences between layers. The slab's free faces can set its gap. The melt's height is fixed by an assumed volume for each oxide, which the added thickness mostly repeats.", "note": "This is one small glass. Its step scatters from glass to glass by 0.6 to 1.2 V, depending on the layer, so only the mean of many is a prediction. A state's shares are as the DFT code divides it among the atoms, and another division would give other shares.", "zero_of_the_shifts": "The blank only adds HfO₂ to HfO₂, which should shift nothing, yet its vacuum step lies 0.26 ± 0.05 V from that of the stack with no layer, for an unknown cause. So the zero of these shifts is unsure by about that much, and those from the blank were mostly more negative than the measured ones.", "threshold_shift_of_all_cells_V": {"mean": -0.705, "standard_error": 0.066, "cells": 123, "mean_from_the_stack_with_no_layer": -0.446}, "r2SCAN": {"vacuum_step_hafnia_less_silica_eV": -1.649, "slab_gap_eV": 3.361, "highest_filled_state_shares": {"O": 0.95, "Si": 0.0, "Hf": 0.04, "Ga": 0.0, "Po": 0.01}, "lowest_empty_state_shares": {"O": 0.45, "Si": 0.0, "Hf": 0.06, "Ga": 0.0, "Po": 0.48}, "threshold_shift_V": -0.046, "largest_force_left_eV_per_angstrom": 1.681, "dopants": {"Ga": {"effective_coordination_number": 4.33, "oxygen_bond_angstrom": 1.874, "share_of_its_oxygens_on_Si": 0.33, "share_of_its_oxygens_on_Hf": 0.44}, "Po": {"effective_coordination_number": 4.06, "oxygen_bond_angstrom": 2.109, "share_of_its_oxygens_on_Si": 0.19, "share_of_its_oxygens_on_Hf": 0.71}}, "Si_O_Si_bridges": 44, "oxygens_on_one_Si": 8, "O_O_bonds": 0}, "structure_from_the_learned_potentials": {"cell_angstrom": [10.5, 10.5, 29.0], "elements": "O O O O O Si Si O O O O O O O Si O O Si O O O Si Si Si Si O O Si O O O Si O Si O O O O O O O Si O O O Si O Si O O Si Si O O Si O Si O O Si Si O O O Si O Si O O Si O Si O O O O Hf Hf O Hf Hf O O O O O O O O Hf O O Hf Hf O Hf O Hf Hf O O O Hf O Hf Hf O Hf O Hf O O O O Hf O Hf Hf O Hf O Hf O Hf O O O O O O O O O O O O O O O Hf Hf Hf O O Ga O Po O O Ga O O Po O Po O Po O O O O O O Po O O Po", "tags": "00010000110000011110000101110100111110010010011010111110110100111001111021121221221111122221212221111121122211212212122211121112221211222121211211111111111111111111111", "positions_angstrom": [[8.595, 2.858, 5.028], [7.49, 2.323, 7.338], [4.572, 2.184, 7.622], [1.909, 4.966, 12.212], [8.938, 7.068, 8.279], [7.246, 3.088, 5.929], [4.482, 1.883, 6.033], [7.182, 4.684, 6.211], [7.588, 2.921, 11.821], [2.211, 0.241, 9.878], [0.291, 10.341, 7.692], [3.583, 8.041, 5.576], [9.866, 8.601, 5.986], [5.073, 6.066, 6.14], [10.054, 2.414, 5.63], [2.251, 7.691, 19.063], [9.976, 4.556, 11.518], [4.924, 1.669, 9.096], [3.717, 2.358, 9.905], [5.875, 2.416, 5.349], [7.478, 7.368, 6.177], [3.532, 6.531, 6.18], [8.811, 2.454, 8.26], [4.149, 7.849, 11.732], [6.568, 6.095, 6.714], [8.403, 3.628, 9.321], [5.389, 1.64, 13.4], [2.463, 1.676, 10.629], [2.935, 6.519, 7.7], [3.551, 4.947, 9.656], [10.207, 0.818, 5.292], [3.209, 9.513, 6.163], [10.352, 7.192, 11.576], [9.854, 8.751, 11.518], [0.328, 9.692, 12.393], [1.287, 2.802, 10.675], [9.074, 1.156, 9.178], [2.65, 5.409, 5.366], [6.499, 6.269, 8.335], [6.319, 2.145, 9.647], [4.184, 0.282, 5.788], [2.167, 3.931, 5.907], [3.089, 2.522, 14.292], [8.343, 9.506, 7.805], [10.048, 2.59, 7.24], [7.632, 6.919, 9.304], [4.506, 6.278, 11.649], [9.527, 10.202, 8.702], [8.117, 6.108, 10.607], [0.786, 3.398, 5.204], [9.257, 5.976, 11.737], [4.012, 2.347, 12.99], [9.877, 9.308, 10.0], [4.787, 0.068, 9.246], [0.991, 4.39, 11.001], [2.064, 4.099, 7.541], [3.401, 9.734, 9.308], [8.739, 6.045, 13.266], [1.741, 9.798, 5.568], [7.133, 3.358, 10.352], [8.673, 8.107, 7.01], [3.147, 9.31, 7.766], [4.487, 4.798, 17.865], [5.591, 8.51, 12.155], [6.903, 9.058, 11.324], [3.262, 2.797, 5.502], [2.335, 5.307, 8.612], [6.952, 8.276, 9.885], [4.282, 3.697, 12.111], [4.526, 4.815, 10.945], [6.844, 0.127, 11.23], [0.245, 10.005, 6.102], [4.008, 2.774, 23.906], [10.496, 9.561, 20.385], [2.714, 2.47, 19.68], [1.566, 2.773, 23.966], [9.004, 1.2, 19.856], [2.715, 4.522, 23.541], [9.216, 8.022, 21.952], [1.072, 9.601, 18.808], [0.127, 6.272, 22.442], [9.256, 9.778, 23.902], [4.724, 6.248, 20.258], [0.418, 4.34, 14.85], [8.058, 6.198, 16.02], [8.015, 9.794, 19.924], [2.432, 2.571, 17.019], [9.256, 2.777, 23.904], [6.814, 2.775, 23.959], [2.714, 1.022, 23.54], [6.495, 1.025, 22.141], [5.369, 6.472, 15.926], [7.961, 4.524, 23.533], [3.881, 4.38, 19.752], [1.566, 9.771, 23.965], [0.129, 2.774, 22.436], [9.218, 1.031, 21.948], [6.585, 9.79, 18.459], [4.126, 1.118, 19.836], [2.862, 10.041, 19.526], [1.064, 8.402, 14.986], [10.328, 8.085, 18.208], [2.715, 8.021, 23.542], [7.726, 8.141, 18.018], [9.02, 4.098, 16.234], [5.377, 6.275, 22.432], [6.491, 4.525, 22.142], [7.962, 8.024, 23.534], [1.975, 6.147, 16.617], [8.835, 4.476, 19.838], [3.968, 1.025, 21.954], [5.145, 0.834, 18.137], [6.815, 6.275, 23.958], [4.008, 9.777, 23.912], [8.971, 7.91, 19.798], [3.966, 8.028, 21.955], [1.434, 2.581, 15.355], [7.964, 1.025, 23.532], [1.243, 1.024, 22.15], [0.13, 9.772, 22.435], [10.354, 6.317, 20.275], [1.103, 2.937, 18.48], [3.362, 5.2, 14.592], [5.377, 2.774, 22.433], [8.321, 2.08, 15.78], [0.235, 0.904, 18.555], [10.403, 2.891, 20.225], [1.241, 4.525, 22.155], [1.568, 6.272, 23.972], [4.011, 6.275, 23.908], [7.799, 6.214, 19.828], [6.816, 9.775, 23.96], [7.726, 1.105, 18.25], [5.305, 9.774, 20.276], [9.213, 4.53, 21.949], [3.964, 4.528, 21.952], [9.256, 6.274, 23.913], [1.986, 4.773, 19.135], [1.243, 8.019, 22.153], [4.011, 8.127, 19.825], [5.377, 9.775, 22.436], [0.953, 6.315, 18.332], [6.808, 10.465, 16.295], [6.493, 8.025, 22.143], [6.977, 1.373, 12.544], [8.319, 8.642, 12.062], [8.851, 0.134, 15.395], [10.424, 2.786, 16.792], [1.073, 5.308, 9.624], [3.723, 5.57, 16.365], [5.202, 8.138, 18.205], [6.039, 4.561, 10.422], [6.524, 6.414, 17.712], [9.983, 4.855, 18.069], [1.581, 5.958, 14.062], [3.012, 1.322, 12.118], [1.824, 9.723, 13.784], [7.912, 2.794, 20.216], [8.201, 0.429, 13.596], [7.633, 3.895, 17.711], [7.406, 4.029, 14.801], [5.144, 2.859, 20.302], [0.536, 0.832, 14.847], [6.929, 5.864, 14.276], [3.596, 8.475, 10.314], [2.994, 8.034, 12.873], [6.48, 2.072, 16.888]]}, "structure_after_r2SCAN": {"cell_angstrom": [10.5, 10.5, 29.0], "elements": "O O O O O Si Si O O O O O O O Si O O Si O O O Si Si Si Si O O Si O O O Si O Si O O O O O O O Si O O O Si O Si O O Si Si O O Si O Si O O Si Si O O O Si O Si O O Si O Si O O O O Hf Hf O Hf Hf O O O O O O O O Hf O O Hf Hf O Hf O Hf Hf O O O Hf O Hf Hf O Hf O Hf O O O O Hf O Hf Hf O Hf O Hf O Hf O O O O O O O O O O O O O O O Hf Hf Hf O O Ga O Po O O Ga O O Po O Po O Po O O O O O O Po O O Po", "tags": "00010000110000011110000101110100111110010010011010111110110100111001111021121221221111122221212221111121122211212212122211121112221211222121211211111111111111111111111", "positions_angstrom": [[8.595, 2.858, 5.028], [7.49, 2.323, 7.338], [4.572, 2.184, 7.622], [1.838, 5.265, 12.141], [8.938, 7.068, 8.279], [7.246, 3.088, 5.929], [4.482, 1.883, 6.033], [7.182, 4.684, 6.211], [7.658, 3.039, 11.76], [2.234, 0.425, 9.82], [0.291, 10.341, 7.692], [3.583, 8.041, 5.576], [9.866, 8.601, 5.986], [5.073, 6.066, 6.14], [10.054, 2.414, 5.63], [2.087, 8.387, 18.649], [9.953, 4.616, 11.522], [4.986, 1.697, 9.085], [3.846, 2.483, 9.916], [5.875, 2.416, 5.349], [7.478, 7.368, 6.177], [3.532, 6.531, 6.18], [8.811, 2.454, 8.26], [4.158, 7.916, 11.638], [6.568, 6.095, 6.714], [8.443, 3.682, 9.268], [5.5, 1.728, 13.259], [2.528, 1.859, 10.577], [2.935, 6.519, 7.7], [3.515, 4.977, 9.674], [10.207, 0.818, 5.292], [3.209, 9.513, 6.163], [10.207, 7.238, 11.844], [9.769, 8.829, 11.591], [0.241, 9.755, 12.463], [1.366, 2.995, 10.65], [9.088, 1.163, 9.183], [2.65, 5.409, 5.366], [6.499, 6.269, 8.335], [6.393, 2.167, 9.612], [4.184, 0.282, 5.788], [2.167, 3.931, 5.907], [3.278, 2.632, 14.313], [8.343, 9.506, 7.805], [10.048, 2.59, 7.24], [7.628, 6.945, 9.3], [4.622, 6.378, 11.515], [9.527, 10.202, 8.702], [8.08, 6.187, 10.652], [0.786, 3.398, 5.204], [9.127, 5.954, 11.854], [4.134, 2.476, 12.969], [9.853, 9.298, 10.029], [4.788, 0.105, 9.28], [0.961, 4.572, 10.962], [2.064, 4.099, 7.541], [3.37, 9.825, 9.283], [8.402, 5.795, 13.3], [1.741, 9.798, 5.568], [7.176, 3.413, 10.293], [8.673, 8.107, 7.01], [3.147, 9.31, 7.766], [4.57, 5.157, 17.55], [5.55, 8.655, 12.039], [6.891, 9.157, 11.234], [3.262, 2.797, 5.502], [2.335, 5.307, 8.612], [6.941, 8.324, 9.83], [4.297, 3.874, 12.134], [4.572, 4.876, 10.888], [6.922, 0.217, 11.139], [0.245, 10.005, 6.102], [3.893, 3.455, 23.468], [10.373, 10.305, 19.91], [2.599, 3.113, 19.032], [1.451, 3.455, 23.528], [8.917, 1.845, 19.414], [2.601, 5.204, 23.102], [9.101, 8.704, 21.514], [0.944, 10.24, 18.306], [0.012, 6.953, 22.004], [9.142, 10.459, 23.464], [4.606, 6.935, 19.772], [0.211, 5.109, 14.43], [7.708, 6.859, 15.627], [7.882, 10.503, 19.445], [2.315, 3.964, 16.543], [9.141, 3.458, 23.466], [6.7, 3.456, 23.521], [2.6, 1.704, 23.102], [6.381, 1.706, 21.703], [4.971, 6.869, 15.575], [7.847, 5.206, 23.095], [3.728, 5.026, 19.387], [1.451, 10.452, 23.527], [0.014, 3.456, 21.998], [9.103, 1.712, 21.51], [6.447, 10.5, 17.96], [3.992, 1.779, 19.401], [2.71, 10.728, 19.048], [1.091, 9.524, 15.404], [10.154, 8.718, 17.802], [2.6, 8.703, 23.104], [7.556, 8.764, 17.63], [8.964, 4.748, 15.594], [5.262, 6.956, 21.994], [6.376, 5.206, 21.704], [7.847, 8.705, 23.096], [1.939, 6.786, 16.247], [8.726, 5.117, 19.384], [3.853, 1.706, 21.516], [5.076, 1.589, 17.749], [6.7, 6.957, 23.519], [3.894, 10.458, 23.473], [8.816, 8.578, 19.356], [3.852, 8.71, 21.517], [1.559, 3.546, 14.827], [7.85, 1.706, 23.093], [1.129, 1.705, 21.712], [0.016, 10.454, 21.997], [10.201, 6.985, 19.823], [0.922, 3.627, 17.973], [2.901, 5.254, 14.369], [5.263, 3.456, 21.995], [8.087, 2.874, 15.242], [0.149, 1.602, 18.051], [10.297, 3.586, 19.757], [1.127, 5.207, 21.716], [1.453, 6.954, 23.534], [3.896, 6.956, 23.47], [7.657, 6.835, 19.339], [6.701, 10.457, 23.522], [7.761, 1.873, 17.743], [5.162, 10.449, 19.848], [9.098, 5.212, 21.511], [3.849, 5.21, 21.514], [9.142, 6.955, 23.475], [1.86, 5.502, 18.816], [1.129, 8.7, 21.715], [3.861, 8.838, 19.379], [5.262, 10.457, 21.998], [0.848, 6.976, 17.918], [6.81, 11.035, 15.947], [6.378, 8.707, 21.705], [7.101, 1.459, 12.459], [8.217, 8.689, 12.091], [8.749, 0.916, 15.372], [10.382, 3.351, 16.129], [1.035, 5.43, 9.561], [3.467, 5.696, 16.12], [5.042, 8.873, 17.733], [6.045, 4.575, 10.322], [6.299, 7.059, 17.362], [9.944, 5.434, 17.537], [1.635, 6.613, 13.725], [3.056, 1.513, 12.076], [1.647, 10.531, 13.806], [7.802, 3.446, 19.772], [8.406, 0.687, 13.502], [7.59, 4.604, 17.305], [6.544, 4.634, 14.834], [4.993, 3.51, 19.909], [0.647, 1.724, 14.326], [6.452, 6.42, 14.08], [3.483, 8.563, 10.303], [3.107, 8.025, 12.871], [6.381, 3.016, 16.562]]}, "run_times": ["melt and quench of 2 cells with the learned potential PET-MAD, 64 runs (167 atoms): 2,151 to 11,276 s each on 4 vCPUs (AMD EPYC, Intel Xeon).", "r²SCAN relaxation, 127 runs (167 atoms): 520 to 3,984 s each on 16 vCPUs (AMD EPYC, Intel Xeon).", "HSE06 single point, 4 runs (167 atoms): 663 to 1,108 s each on 16 vCPUs (AMD EPYC, Intel Xeon)."]}